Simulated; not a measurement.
{"formula": "ZrSe2", "space_group": "P-3m1", "property": "the optical frequencies, with the atoms that move in each", "method": {"name": "lattice dynamics at Γ, starting from the crystal as relaxed in r²SCAN-L", "program": "VASP 6.6.1", "run_in": "r²SCAN-L", "as_run": ["VASP calculated the vibrations at Γ from displacements in r²SCAN-L, for the relaxed crystal."], "in_general": "The harmonic frequencies at the zone centre of the primitive cell are calculated in the ground state's own method and magnetic order, for a metal or an insulator. They leave out the longitudinal shift, anharmonicity and the rest of the zone, so they can't show that a crystal is stable. Against 15 or more crystals' measurements, r²SCAN's and HSE06's highest frequency was typically 2 or 3% off, more if soft. Our DFT code gives the force constants, or VASP the forces on displaced atoms, from which our own scripts take them. The scripts impose the crystal's symmetry and the acoustic sum rule, and find the modes."}, "notes": ["VASP calculated the vibrations at Γ from displacements in r²SCAN-L, for the relaxed crystal."], "structure": {"cell": {"a": 3.802, "c": 6.4}, "sites": [["Zr", "1a", 0, 0, 0], ["Se", "2d", "1/3", "2/3", 0.245]], "relaxed_in": "r²SCAN-L", "starting_structure": "a calculated one from the Materials Project"}, "values": {"lowest_optical_vibration_at_Γ_in_cm⁻¹": 106, "highest_vibration_at_Γ_without_the_longitudinal_shift_in_cm⁻¹": 247}, "notes_on_the_results": {"notes": ["Optical vibrations at Γ in cm⁻¹, each with the element that has the largest share of its kinetic energy: 106 (×2, 63% Zr), 144 (×2, 100% Se), 189 (100% Se), 247 (63% Zr). In a polar crystal these are the transverse frequencies.", "Each element's frequency in cm⁻¹, if one of its atoms moved in every primitive cell, all in step, with the other atoms held, as a root mean square over sites and directions: Zr 133 and Se 134. That leaves out the forces between an atom and its own copies, the nearest 3.8 Å away, so an atom that moved alone could be far faster. The root mean square of all the frequencies at Γ, with the three acoustic ones as zero, is 134 cm⁻¹."]}, "run_times": {"this_calculation": ["VASP, r²SCAN-L forces in one displaced cell for Γ phonons, 4 runs (3 atoms, 320 k-points): 50 to 87 s each on 16 vCPUs, summing to 5.0 min."]}}